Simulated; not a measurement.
{"formula": "Ca4Mn2O7", "space_group": "Cmce", "property": "altermagnetism and spin splitting", "method": {"name": "r²SCAN+U (U = 1.7 eV on Mn)", "program": "dft", "known_error": "Its classing of a given order agreed with a second analysis for all 137 antiferromagnets in our tests, so it is as sure as the calculated order and structure."}, "notes": ["The remaining notes are on the crystal's structure and ground state.", "In our tests on oxides, the gap in r²SCAN with a U missed measured ones by 0.5 eV on average, and was about as often too wide as too narrow.", "r²SCAN+U can choose the wrong magnetic order, or give one to a crystal that really has none."], "values": {"is_altermagnet": false, "largest_spin_moment_within_a_sphere_μB": 3.06, "best_other_order_less_best_altermagnet_meV_per_magnetic_atom": -42}, "structure": {"cell": {"a": 12.224, "b": 5.266, "c": 10.055}, "sites": [["Ca", "16g", 0.1516, 0.2128, 0.1246], ["Mn", "8f", 0, 0.2297, 0.376], ["O", "4a", 0, 0, 0], ["O", "8f", 0, 0.0853, 0.6998], ["O", "16g", 0.1604, 0.2297, 0.3809]], "relaxed_in": "r²SCAN+U (U = 1.7 eV on Mn)", "starting_structure": "a calculated one from the Materials Project"}, "ground_state": {"method": "r²SCAN+U", "program": "dft", "energy_above_hull_meV_per_atom": 28, "magnetic_order": "antiferromagnetic"}, "notes_on_the_results": {"notes": ["In the calculated order, spins are opposed in all of the Mn–Mn pairs at 3.47 Å and in all at 3.65 Å. The real crystal's pattern can be another.", "It isn't an altermagnet, since an inversion takes one spin's atoms to the other's, which makes the two spins' bands the same at every k-point. Of the orders that were searched, the best altermagnet lies 42 meV per Mn higher. That compares the best order of each sort on the structure and k-points of the search's rougher runs, and so leaves out what each gains by relaxing."]}}